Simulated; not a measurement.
{"formula": "Ba2PdCu", "space_group": "P2_1/m", "property": "optical response and colour of a metal", "method": {"name": "r²SCAN", "program": "our DFT code", "known_error": "In our tests on 21 metals, its reflectance near 633 nm missed the measured one by 4 percentage points in the median, but by 19 to 28 in copper, TiN and AuAl₂, and in an earlier test by 38 in VN."}, "notes": ["The spectrum is that of independent particles, without local fields or spin–orbit coupling. The free electrons' damping isn't calculated, but taken as 0.1 eV. The transitions between bands are smeared by 0.1 eV, and their lifetimes, which would smooth peaks and dips, are left out.", "A reflectance is a flat surface's at normal incidence, and the colour is that of its mirror reflection in daylight. They and ε are means over polarisations. The film is free-standing and has that mean ε, and the sunlight is AM1.5G. The sphere is far smaller than the wavelength, and a value for a range is a mean over photon energy. The dip is the lowest clear local minimum from 390 to 750 nm, and its place is only rough.", "r²SCAN puts the filled d bands of Cu too high, so any transitions from them begin too low, in a true metal by some tenths of an eV.", "The lowest plasmon is taken as the first energy at which ε₁ rises through zero with an ε₂ under 2, or under 5 if that zero is sharp. The strongest peak of energy loss can lie far higher."], "caution": "The crystal's structure or ground state is in some doubt; see the notes after the results.", "values": {"unscreened_plasma_energy_of_free_electrons_eV": 3.45, "least_unscreened_plasma_energy_over_polarisations_eV": 2.86, "polarisation_of_plasmon_and_onset": "in the direction in which the crystal conducts best", "lowest_plasmon_eV": 6.02, "interband_onset_eV": null, "reflectance_percent": {"450 nm": 42, "550 nm": 43, "633 nm": 45, "650 nm": 46}, "permittivity_at_633_nm": {"ε1": -1.1, "ε2": 12}, "dip_in_reflectance": {"wavelength_nm": 510, "reflectance_percent": 40}, "interband_ε2": {"0.5 eV": 13, "0.75 eV": 12, "1 eV": 16, "1.25 eV": 17, "1.5 eV": 15, "2 eV": 11, "3 eV": 10, "5 eV": 2.9}, "plasmonic_quality_−ε1/ε2_at_633_nm": 0.09, "colour_CIELAB": {"L*": 72, "a*": 3, "b*": 1, "C*": 3}, "sunlight_absorbed_by_an_opaque_piece_percent": 52, "daylight_through_a_10_nm_film_percent": 42, "width_of_hyperbolic_range_eV": 0.0, "absorption_of_a_small_sphere_in_water_um2_per_um3": {"400 to 700 nm": 22, "700 to 1350 nm": 8.5}, "mean_interband_ε2_from_800_to_2500_nm": 15}, "structure": {"cell": {"a": 6.488, "b": 4.602, "c": 9.05, "beta": 110.44}, "sites": [["Ba", "2e", 0.2236, 0.25, 0.4331], ["Ba", "2e", 0.2282, 0.25, 0.9297], ["Pd", "2e", 0.6082, 0.25, 0.2773], ["Cu", "2e", 0.6119, 0.25, 0.7775]], "relaxed_in": "r²SCAN", "starting_structure": "a guess, made by putting other elements into a known structure and scaling its cell"}, "ground_state": {"method": "r²SCAN", "program": "our DFT code", "energy_above_hull_meV_per_atom": 37, "magnetic_order": "none"}, "repeats": [{"of": "a metal's optical spectrum", "report": ["Where the record gives no value, any figure that this repeat has for it isn't a value either.", "Optical spectrum by independent particles, in VASP with r²SCAN, on the structure that r²SCAN relaxed in our DFT code, without local fields or spin–orbit coupling. It takes from our DFT code what the highest bands add to ε₁. The free electrons' damping isn't calculated, but taken as 0.1 eV. VASP smears the transitions by 0.25 eV, against 0.1 in our DFT code, so more of the lowest ones' absorption can show at 0.5 eV.", "The free electrons' plasma energy is 3.33 eV (3.7 along b, 3.4 at 5° from c and 2.8 nearly perpendicular to the bc plane). The plasmon is given for light polarised in the direction in which the crystal conducts best. With the other transitions, the lowest plasmon lies at 6.01 eV, where that polarisation's ε₁ rises through zero and ε₂, with the free electrons' part, is 1.5.", "The transitions between bands give a mean ε₂ of 20 at 0.5 eV, 17 at 1 eV, 11 at 2 eV, 9.8 at 3 eV and 3.0 at 5 eV. For light polarised in the direction in which the crystal conducts best, their ε₂ is already over 1 at 0.3 eV, the lowest energy that is looked at, so no onset is given. A clear window, in which it stays under 1 just above the plasmon, is looked for only where the plasmon lies under 5 eV.", "At 633 nm (1.96 eV) the mean ε is −0.57 + 11i, so that −ε₁/ε₂ is 0.05, and a flat surface reflects 44%, as a mean over polarisations. By axis, ε is −4.9 + 15i along b, 1.5 + 9.5i at 9° from a and 1.7 + 9.4i nearly perpendicular to the ab plane. With the polarisation, the reflectance runs from 38 to 57%, a contrast of 19 points.", "It reflects 41% at 450 nm, 43% at 550 nm and 45% at 650 nm, with a dip to 41% at 473 nm. In daylight that is a lightness L* of 71, with a* = 1 (red is positive and green negative) and b* = 2 (yellow is positive and blue negative), for a chroma of 2.", "An opaque piece absorbs 52% of sunlight (AM1.5G), and a free film 10 nm thick, with its ε averaged over directions, would pass 41% of daylight.", "A sphere of it in water, far smaller than the wavelength, has a cross-section for absorption, in μm² for each μm³, of 22 from 400 to 700 nm and 8.7 from 700 to 1350 nm, as means over photon energy. Between 0.5 and 5 eV its most prominent peak is at 4.88 eV, where it is 133 and ε is −2.1 + 2.9i for the polarisation that absorbs most. The sphere's plasmon needs ε₁ near −3.5 and a small ε₂.", "From 800 to 2500 nm the transitions between bands give a mean ε₂ of 17. Within that range their ε₂ is 20 at 0.5 eV, 16 at 0.75 eV, 17 at 1 eV, 17 at 1.25 eV and 15 at 1.5 eV.", "From 0.70 eV to 4.04 eV, ε₁ is negative for one polarisation and positive for another, and that is the widest of several such stretches. But to count as hyperbolic it has to be larger in size than ε₂ in both, and no such range is 0.05 eV wide. Within that stretch it comes nearest at 2.44 eV, where ε is −4.2 + 8.1i along b and 4.5 + 9.6i perpendicular to the bc plane.", "These values are from the mean of the spectra on several k-meshes, whose plasma energies are 3.3, 3.4 and 3.4 eV."]}], "notes_on_the_results": {"notes": ["The free electrons' plasma energy is 3.45 eV (3.9 along b, 3.4 at 6° from c and 2.9 nearly perpendicular to the bc plane). The plasmon is given for light polarised in the direction in which the crystal conducts best. With the transitions between bands, the lowest plasmon lies at 6.02 eV, where that polarisation's ε₁ rises through zero and ε₂, with the free electrons' part, is 1.5.", "Up to 8 eV, the mean ε₂ of the transitions between bands has local peaks of 17 at 1.2 eV and 10 at 2.8 eV. For light polarised in the direction in which the crystal conducts best, the ε₂ of the transitions between bands is already over 1 at 0.3 eV, the lowest energy that is looked at, so no onset is given. A clear window, in which it stays under 1 just above the plasmon, is looked for only where the plasmon lies under 5 eV.", "At 633 nm, by axis, ε is −6.2 + 16i along b, 0.89 + 9.5i perpendicular to the bc plane and 2.0 + 9.5i along c. Depending on the polarisation, the reflectance runs from 38 to 59%, a contrast of 21 points.", "The absorption of a small sphere of it in water has no strong, clear peak between 0.5 and 5 eV, but rises to 133 μm² per μm³ by 5 eV. The sphere's plasmon needs ε₁ near −3.5 and a small ε₂.", "From 0.67 eV to 4.08 eV, ε₁ is negative for one polarisation and positive for another, and that is the widest of several such stretches. But to count as hyperbolic it has to be larger in size than ε₂ in both, and no such range is 0.05 eV wide. Within that stretch it comes nearest at 2.42 eV, where ε is −4.4 + 7.5i along b and 5.1 + 8.9i perpendicular to the bc plane.", "The remaining notes are on the crystal's structure and ground state.", "Another structure of this formula, one from Alexandria in space group R3m, lies 28 meV per atom below the crystal."]}, "run_times": {"this_property": ["Our DFT code, r²SCAN single point with independent-particle optics (8 atoms, 240 k-points, 120-point k-mesh for the optics, 158 bands, k·p interpolation between the k-points): 3.0 min on 4 vCPUs (Intel Xeon)."]}}